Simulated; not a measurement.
{"formula": "IrSbSe", "space_group": "P2_13", "property": "point defect", "of": {"defect": "Se vacancy"}, "method": {"name": "r²SCAN supercell at one k-point, searched from several starting structures in PBEsol, corrected for its size, and set against HSE06's band edges", "program": "VASP 6.6.1, with our DFT code for the band edges and the permittivity, and pydefect 0.10.1 for the correction", "known_error": "Seven anion vacancies' levels were 0.6 eV from measured ones on average; formation energies were 0.5 eV off for Schottky and Frenkel pairs, nearly all in halides, and a like calculation of neutral oxygen vacancies was 0.8 eV off."}, "notes": ["This method has missed carriers that trap themselves on low-spin Co in its oxides, so it may miss one on Ir here, and a level near a band edge may in truth be deeper.", "The remaining notes are on the crystal's structure and ground state.", "The gap in r²SCAN is typically 20 to 30% too narrow, by our tests."], "caution": "Some of these results are doubtful; see the notes after them.", "structure": {"cell": {"a": 6.229}, "sites": [["Ir", "4a", 0.254, 0.254, 0.254], ["Sb", "4a", 0.626, 0.626, 0.626], ["Se", "4a", 0.8703, 0.8703, 0.8703]], "relaxed_in": "r²SCAN", "starting_structure": "a calculated one from the Materials Project"}, "values": {"host_band_gap_eV": 1.91, "stable_charges": [2, 1, 0, -1], "further_charges_may_be_stable": true, "transition_levels": [{"charges": "+2/+1", "above_valence_band_eV": 0.49, "below_conduction_band_eV": 1.42}, {"charges": "+1/0", "above_valence_band_eV": 0.58, "below_conduction_band_eV": 1.32}, {"charges": "0/-1", "above_valence_band_eV": 1.57, "below_conduction_band_eV": 0.34}], "formation_energy_with_fermi_level_at_valence_band_top_eV": {"+2": 1.73, "+1": 2.22, "0": 2.81, "-1": 4.38}, "formation_energy_with_fermi_level_in_mid_gap_eV": 2.81, "growth_for_these_energies": {"favours_the_defect": "most", "chemical_potentials_from_elements_at_0_K_eV": {"Se": -0.98}, "in_equilibrium_with": ["elemental Ir", "solid IrSb₂ from the Materials Project"]}, "opposite_growth": {"chemical_potentials_from_elements_at_0_K_eV": {"Se": -0.2}, "in_equilibrium_with": ["solid IrSbSe₄ from Alexandria"], "adds_to_formation_energy_eV": 0.79}, "unpaired_electrons": {"+2": 0, "+1": 1, "0": 0, "-1": 1}, "capture_of_a_carrier": {"charge_before": 1, "captures": "electron", "zero_phonon_line_eV": 1.32, "relaxation_energy_eV": 0.2, "mean_phonon_energy_meV": 12, "huang_rhys_factor": 17.0, "classical_barrier_to_nonradiative_capture_eV": 1.52, "emission_peak_if_radiative_eV": 1.12, "emission_width_at_300_K_eV": 0.24}}, "ground_state": {"method": "r²SCAN", "program": "our DFT code", "energy_above_hull_meV_per_atom": 0, "magnetic_order": "none"}, "notes_on_the_results": {"notes": ["Charges from +2 to −2 were calculated, in a supercell of 48 atoms whose images lie 10.8 Å apart. There, at one mean-value k-point, away from Γ, VASP relaxed 14 defect structures with PBEsol, and then, with r²SCAN, the best at each charge that the defect held. A relaxation stops, often at its first step in the second functional, once it is predicted to gain under 4 meV more in the first or 8 meV in the second, and that gain is counted. One that runs out of steps may have up to 50 meV left. The size correction (after Kumagai and Oba) uses a static permittivity of 20.", "Aligned by the mean electrostatic potential, HSE06's valence-band top lies 0.27 eV below r²SCAN's, and its conduction-band bottom 0.17 eV above r²SCAN's, whose gap is 1.47 eV with the supercell's settings. These values leave out spin–orbit coupling, which narrows the ground state's gap by 0.07 eV. Unless it is said below, a deep level stays put while those edges move, so its depth changes by that edge's shift.", "At a charge of −1 the electron has a wide orbital made of the band's own states, so that electron's energy is counted from the conduction-band bottom, and moves with it from r²SCAN to HSE06.", "At a charge of 0, its 3 nearest Ir (at first 2.57 Å away) move about 0.05 Å outwards, and its nearest Sb (at first 2.64 Å away) moves about 0.45 Å inwards. At a charge of −1, with one unpaired electron and 53% of the atoms' spin on four Ir and one Sb, its 3 nearest Ir (at first 2.57 Å away) move about 0.05 Å outwards, and its nearest Sb (at first 2.64 Å away) moves about 0.4 Å inwards. At a charge of +1, with one unpaired electron and 56% of the atoms' spin on one Sb and three Ir, its 3 nearest Ir (at first 2.57 Å away) move about 0.1 Å outwards, and its nearest Sb (at first 2.64 Å away) moves about 0.1 Å inwards. At a charge of +2, its 3 nearest Ir (at first 2.57 Å away) move about 0.1 Å outwards, and its nearest Sb (at first 2.64 Å away) moves about 0.1 Å outwards.", "At a charge of +1 the defect can capture an electron from the conduction-band bottom, which frees 1.32 eV. The atoms then move, by 3.8 amu^½ Å in mass-weighted distance, and give 0.20 eV to phonons, so the emission peaks at 1.12 eV. Of that relaxation, 0.02 eV is the correction for the cell's size, mostly for the ions' polarisation beyond it. The motion and its forces are only those within the cell. By the forces that set off that motion, the phonons' mean energy is 12 meV, and so the Huang–Rhys factor is 17. That makes the band 0.12 eV wide at half its height in the cold, and 0.24 eV at 300 K. The two states' parabolas cross 1.5 eV up, which is the classical barrier to capture without light. Any error in HSE06's gap passes into these energies. Stiff modes rule the phonons' mean energy, so the Huang–Rhys factor is a lower bound. In our tests in GaN, this method's emission peaks were 0.15 to 0.9 eV too low.", "These further numbers aren't settled. A state at a charge of −2 isn't counted, since a carrier is too loosely held for this method to be trusted on its energy. If it is counted, then by r²SCAN's own states, at +2, +1, 0, −1 and −2, (−1/−2) lies 0.10 eV below the conduction-band bottom. A carrier in a wide orbital is counted from its band edge there, and moves with it from r²SCAN to HSE06. The energy of so spread an electron depends on the cell. At its one k-point, the perfect crystal's lowest empty level lies 0.07 eV above the conduction-band bottom.", "The charge +1 is stable by only 0.05 eV, which is within this method's error, so it may not be stable at all.", "Another form of this crystal is 2 meV per atom lower, so this one may be unstable to a distortion that this supercell can't hold."]}, "run_times": {"this_property": ["Our DFT code, r²SCAN single point (12 atoms, 54 k-points): 10 s on 4 vCPUs (AMD EPYC).", "Our DFT code, HSE06 single point with band energies (12 atoms, 54 k-points, bands at 4 k-points): 95 s on 16 vCPUs (AMD EPYC).", "Our DFT code, r²SCAN single point with band energies (12 atoms, 5×5×5 k-mesh, bands at 4 k-points): 13 s on 4 vCPUs (AMD EPYC).", "Our DFT code, r²SCAN DFPT Γ-point phonons, permittivity and Born charges with their ground state (12 atoms, 54 k-points, further k-points of its own for the field's response): 41 s on 16 vCPUs (AMD EPYC).", "pydefect, finite-size charge corrections, 16 runs: 2 to 3 s each on 4 vCPUs, summing to 37 s.", "Its runs, timed or not, include those on the perfect crystal, and any on an element, but not those behind its hull of competing phases."]}}